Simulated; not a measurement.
{"formula": "SrAu2In6", "space_group": "P4/mmm", "property": "relaxed structure and formation energy", "method": {"name": "r²SCAN", "program": "dft", "known_error": "On alloys and other crystals with few anions or none in our tests, it missed measured formation enthalpies by 0.05 eV per atom and volumes by 1.5% on average. Its competing phases and elements may have used any of our builds. Put on one zero, their energies agreed within 0.13 meV per atom in nine of ten, but about one magnetic run in fifty ended in another state."}, "notes": ["A learned potential took the relaxation's first steps, and DFT finished it. No distortion of lower symmetry was looked for, except any that an order of spins or orbitals brings, so the crystal may be unstable against one.", "The values with spin–orbit coupling rest on a further run, with no atom moved. All the others leave it out.", "The hull is built from a list of measured and predicted phases of these elements, in the same method. Most of those were relaxed by a learned potential and then loosely by DFT, which in a few left the potential's cell as it was.", "In our tests the cohesive energies of 22 transition metals missed by 0.4 eV per atom on average, and a compound carries its elements' errors in proportion.", "The states at the Fermi level are averaged over about 0.1 eV.", "A label such as In1 counts that element's sites, in the structure's order.", "The formation energy is relative to fcc Sr (ferromagnetic in r²SCAN, unlike the real metal; the moments lower that metal by about 8 meV per Sr atom), fcc Au and tetragonal In.", "Our list of phases has no other structure of this formula, so none was compared."], "caution": "Some of these results are doubtful; see the notes after them.", "structure": {"cell": {"a": 4.487, "c": 11.335}, "sites": [["Sr", "1a", 0, 0, 0], ["Au", "2h", 0.5, 0.5, 0.1193], ["In", "1b", 0, 0, 0.5], ["In", "1d", 0.5, 0.5, 0.5], ["In", "4i", 0, 0.5, 0.2763]], "relaxed_in": "r²SCAN", "before_relaxation": {"source": "a calculated one from the Alexandria database", "space_group": "P4/mmm", "cell": {"a": 4.556, "c": 11.383}, "sites": [["Sr", "1a", 0, 0, 0], ["Au", "2h", 0.5, 0.5, 0.1199], ["In", "1b", 0, 0, 0.5], ["In", "1d", 0.5, 0.5, 0.5], ["In", "4i", 0, 0.5, 0.2779]]}}, "values": {"formation_energy_eV_per_atom": -0.323, "energy_above_hull_meV_per_atom": 102, "cohesive_energy_eV_per_atom": 2.88, "band_gap_eV": 0.0, "states_at_fermi_level_per_eV_per_atom": 0.43, "unenhanced_sommerfeld_coefficient_mJ_per_K2_per_mol_of_atoms": 1.02, "density_g_per_cm3": 8.52, "volume_Å3_per_atom": 25.36, "magnetic_order": "none", "formation_energy_with_spin_orbit_eV_per_atom": -0.327, "band_gap_with_spin_orbit_eV": 0.0, "states_at_fermi_level_with_spin_orbit_per_eV_per_atom": 0.4, "dimensions_of_bonding": 3, "is_polar": false, "nearest_neighbours_Å": {"Au–Au": 2.71, "Au–In": 2.86, "In–In": 3.17, "Sr–Au": 3.45}, "neighbours": {"Sr": "8 Au at 3.45 Å and 8 In at 3.85 Å", "Au": "1 Au at 2.71 Å, 4 In at 2.86 Å and 4 Sr at 3.45 Å", "In1": "12 In (4 at 3.17 and 8 at 3.39 Å) [cuboctahedron]", "In2": "12 In (4 at 3.17 and 8 at 3.39 Å) [cuboctahedron]", "In3": "2 Au at 2.86 Å (103° apart), 8 In (4 at 3.17 and 4 at 3.39 Å) and 2 Sr at 3.85 Å [cuboctahedron]"}, "lowest_mixture_of_other_formulas": [{"formula": "AuIn2", "space_group": "Fm-3m", "share_of_atoms": 0.444, "formation_energy_eV_per_atom": -0.312, "structure_is_from": "the Materials Project"}, {"formula": "Sr2AuIn7", "space_group": "P4mm", "share_of_atoms": 0.37, "formation_energy_eV_per_atom": -0.49, "structure_is_by_analogy": true}, {"formula": "SrAuIn3", "space_group": "I4mm", "share_of_atoms": 0.185, "formation_energy_eV_per_atom": -0.565, "structure_is_from": "the Materials Project"}], "energy_above_that_mixture_meV_per_atom": 102}, "notes_on_the_results": {"notes": ["In a separate calculation of its elastic constants at 0 K, a strain lowered the structure's energy, so it came out mechanically unstable. These values are for it undistorted.", "No moments survive from a start with parallel spins."]}, "run_times": {"relaxation_and_ground_state": ["The learned potential PET-MAD, first guess at the structure, which DFT may not use (9 atoms): 16 s on 4 vCPUs (AMD EPYC).", "r²SCAN single point, 3 runs (9 atoms): from 8 s (128 k-points, light settings) to 13 s (128 k-points, spin-polarised, light settings) on 4 vCPUs (AMD EPYC), summing to 31 s.", "r²SCAN relaxation, 2 runs (9 atoms): 7 s (196 k-points, 5 steps) and 12 s (384 k-points, 4 steps) on 16 vCPUs (AMD EPYC).", "r²SCAN single point with band energies (9 atoms, 196 k-points, bands at 121 k-points): 10 s on 16 vCPUs (AMD EPYC).", "r²SCAN single point with density of states (9 atoms, 147 k-points, 1,176-point k-mesh for the density of states): 10 s on 16 vCPUs (AMD EPYC).", "r²SCAN+SOC single point with density of states (9 atoms, 147 k-points, 1,176-point k-mesh for the density of states): 32 s on 16 vCPUs (AMD EPYC).", "Together these used 22 vCPU-minutes."]}}